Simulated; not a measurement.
{"conductor": "Al3Sc (L12)", "space_group": "Pm-3m (221)", "shape": "a free-standing wire along [100]", "atoms_in_the_bare_cut's_repeat": "Al9Sc3", "nominal_diameter_nm_at_r²SCAN's_lattice": 0.8, "series": ["The wires of Al3Sc (L12) along [100]", "Conductors' bare wires of about 0.8 nm in diameter"], "about": "The ballistic conductance counts the channels that are open along the current, with the atoms at rest. It's the most that this perfect periodic structure could pass, with ideal contacts, and isn't a resistivity: a real line conducts far less once it's longer than a mean free path, and roughness can scatter its surface's states most.", "method": "Plane-wave PAW DFT in VASP, in r²SCAN, PBEsol and RPBE, at 450 eV, with the datasets Al and Sc_sv, about 11 Å of vacuum and no dipole correction. The structure is r²SCAN's, and in PBEsol and RPBE it's scaled evenly to that method's own bulk volume, without being relaxed again. The self-consistent run, which gives the work function, has a Gaussian smearing of 0.06 eV, and k-points that span 60 Å or more. In its fixed potential we took the bands and their slopes at 72 k-points in r²SCAN, on a mesh that is 5 times as fine near the Fermi level. Our own script then continued each level linearly across its cell of that mesh, found the chemical potential at 300 K, and averaged the number of open channels over the electrons' energies. The bulk's values are calculated likewise, along the same direction. The nominal diameter and cross-section are those of a cylinder that holds the conductor's atoms at the bulk's mean volume for an atom. The excess energy is at 0 K, over as much of the bulk crystal as its atoms make. 1 fΩ m² is 10⁻¹⁵ Ω m², and one quantum is 77.5 µS.", "structure_found_by": "Of the round cuts of about this diameter through the crystal, we took the one that breaks the fewest bonds for its girth and keeps near the formula, by a count of bonds and not by DFT. It keeps r²SCAN's bulk lattice along its axis, in the shortest repeat. PBEsol relaxed all its atoms, both as cut and from a shaken start with no symmetry. The shaken one ended no lower, to within 5 meV, so r²SCAN then relaxed the other. Longer repeats and other packings weren't searched, so it needn't be the lowest form, and a real wire might reconstruct or break up. r²SCAN's relaxation has 0.1 eV of smearing, and k-points that span 40 Å or more. With those it also tried a start with parallel moments and one with mixed signs. No moment of 0.1 μB stayed that lowers the cell by 3 meV, so the final runs start with no spin. r²SCAN was also searched again with its final run's settings, from parallel and mixed moments, and the lowest settled state is taken if it's over 3 meV lower, in that method alone and with no further relaxation. A gain of under 30 meV must also pass 3 meV on denser k-points. We also relaxed it once more from the start that gave r²SCAN's second state, but that didn't end clearly lower, so it isn't used.", "tests": "Our sums gave free electrons' exact conductance within 1% in one, two and three dimensions, but they can miscount at a node or a small gap, usually upwards, unless the mesh there is very fine. Several metals' bulk conductances are within about 1% of those that a second code, our DFT code, gave by another method, and CoSi's and CuAl2's within 3%. A finer mesh moved most tested bulks' by at most about 1%. In six wires, of Cu, Ru, Mo, NiAl, CoSi and NbAs, a cutoff of 600 eV, 5 Å more vacuum or denser k-points in the self-consistent run moved r²SCAN's conductance by at most 1.3%, its excess energy by 0.2% and its work function by 0.09 eV (2%). Two other settings matter more. ", "lab_check": "The conductance hasn't been checked against measurements. The work functions missed our check, on 24 clean faces of ten elements, in films of 1.5 nm or more, against Derry, Kern and Worth's recommended values (as arXiv:1902.07811 quotes them). On average r²SCAN's were 0.28 eV (5.9%) off, PBEsol's 0.20 eV (4.2%) and RPBE's 0.41 eV (8.7%), mostly too low, where our mark was 5%. Their changes between faces were 38 to 43% off, against a mark of 35%, though about 89% had the right sign.", "doubts": ["Some of these results are doubtful; see the notes after them."], "results": {"r²SCAN": {"ballistic_conductance_along": {"[100]": {"in_quanta_of_2e2_over_h": 4.22, "per_area_of_the_cross_section_per_fOhm_m2": 0.653, "the_bulk's_per_fOhm_m2": 0.581, "over_the_bulk's": 1.12, "quanta_with_the_chemical_potential_shifted_by_eV": {"-0.2": 2.46, "-0.1": 3.25, "+0.1": 3.56, "+0.2": 3.82}, "conductivity_over_the_bulk's_if_all_states_had_one_lifetime": 0.422}}, "the_bulk's_density_of_states": 0.291, "work_function_eV": 3.8, "excess_energy_eV_per_atom": 0.946, "excess_energy_per_nominal_surface_J_m2": 1.77, "another_state_of_the_spins": {"from": "larger starting moments", "moments_muB": {"least": 0.0, "most": 0.07, "sum": 0.22}, "check": "With k-points that span 150 Å, starting from larger moments lowered the cell by 1.12 meV at best, perhaps in another state. That is under 3 meV, so the relaxation's own state is kept.", "conductance_per_area_per_fOhm_m2": {"[100]": 0.508}}}, "PBEsol": {"lengths_scaled_by": 0.9967, "ballistic_conductance_along": {"[100]": {"in_quanta_of_2e2_over_h": 5.0, "per_area_of_the_cross_section_per_fOhm_m2": 0.779, "the_bulk's_per_fOhm_m2": 0.584, "over_the_bulk's": 1.33, "quanta_with_the_chemical_potential_shifted_by_eV": {"-0.2": 2.33, "-0.1": 3.09, "+0.1": 4.12, "+0.2": 3.62}, "conductivity_over_the_bulk's_if_all_states_had_one_lifetime": 0.452}}, "density_of_states_at_the_chemical_potential_per_eV_and_atom_of_the_conductor": 1.01, "the_bulk's_density_of_states": 0.31, "work_function_eV": 3.81, "excess_energy_eV_per_atom": 0.977, "excess_energy_per_nominal_surface_J_m2": 1.84}, "RPBE": {"lengths_scaled_by": 1.0122, "ballistic_conductance_along": {"[100]": {"in_quanta_of_2e2_over_h": 5.07, "per_area_of_the_cross_section_per_fOhm_m2": 0.765, "the_bulk's_per_fOhm_m2": 0.574, "over_the_bulk's": 1.33, "quanta_with_the_chemical_potential_shifted_by_eV": {"-0.2": 2.0, "-0.1": 3.04, "+0.1": 4.33, "+0.2": 3.58}, "conductivity_over_the_bulk's_if_all_states_had_one_lifetime": 0.476}}, "density_of_states_at_the_chemical_potential_per_eV_and_atom_of_the_conductor": 1.01, "the_bulk's_density_of_states": 0.328, "work_function_eV": 3.7, "excess_energy_eV_per_atom": 0.822, "excess_energy_per_nominal_surface_J_m2": 1.5}}, "agreement_on_the_conductance_per_area": {"[100]": {"range_across_methods_as_percent_of_their_mean": 17, "it_is": "above the bulk's in every method"}}, "inside_the_wire": {"about": "In r²SCAN. The shares of the conductance along [100] weigh each state by its projections on the atoms' spheres, which favour d orbitals.", "a_bond_joins_atoms_of_the_ideal_cut_within_A": 3.47, "percent_of_the_bulk's_bonds_lost": 36, "mean_change_in_a_bond's_length_percent": -1.2, "widest_distance_across_between_nuclei_A": 6.4, "percent_of_atoms_that_lost_a_bond": 100, "percent_of_the_conductance_on_those": 100}, "structure_in_r²SCAN": {"repeat_A": [[4.0866, 0.0, 0.0]], "currents'_directions": {"[100]": [1.0, 0.0, 0.0]}, "atoms_A": [["Sc", 0.0, 3.234, 6.433], ["Al", 2.043, 3.372, 8.547], ["Al", 2.043, 5.35, 6.575], ["Al", 0.0, 5.414, 8.62], ["Al", 2.043, 3.731, 4.479], ["Al", 2.043, 1.277, 6.926], ["Al", 0.0, 5.449, 4.539], ["Al", 0.0, 1.33, 8.64], ["Sc", 0.0, 7.426, 6.535], ["Sc", 0.0, 3.321, 10.622], ["Al", 2.043, 7.267, 8.543], ["Al", 2.043, 5.329, 10.474]]}, "notes_on_the_results": {"doubts": ["In r²SCAN two starts ended in different states of the spins. "]}, "run_times": ["r²SCAN relaxation of a bulk crystal, in VASP (4 atoms): 21 s on 16 vCPUs (AMD EPYC).", "r²SCAN bands of a bulk crystal, in VASP (4 atoms): 249 s on 32 vCPUs (Intel Xeon).", "PBEsol relaxation of a bulk crystal, in VASP, 2 runs (4 atoms): 11 to 19 s each on 16 vCPUs (AMD EPYC).", "PBEsol bands of a bulk crystal, in VASP (4 atoms): 132 s on 32 vCPUs (AMD EPYC).", "RPBE relaxation of a bulk crystal, in VASP, 2 runs (4 atoms): 11 to 17 s each on 16 vCPUs (AMD EPYC).", "RPBE bands of a bulk crystal, in VASP (4 atoms): 50 s on 32 vCPUs (AMD EPYC).", "PBEsol relaxation of a wire, in VASP, 2 runs (12 atoms): 68 to 139 s each on 32 vCPUs (AMD EPYC).", "r²SCAN relaxation of a wire, in VASP (12 atoms): 189 s on 32 vCPUs (AMD EPYC).", "r²SCAN single point of a wire, in VASP, 7 runs (12 atoms): 130 to 1,383 s each on 32 vCPUs (AMD EPYC, Intel Xeon).", "r²SCAN bands of a wire, in VASP, 2 runs (12 atoms): 774 to 1,153 s each on 32 vCPUs (AMD EPYC, Intel Xeon).", "r²SCAN single point of a bulk crystal, in VASP (4 atoms): 74 s on 16 vCPUs (AMD EPYC).", "PBEsol bands of a wire, in VASP (12 atoms): 307 s on 32 vCPUs (AMD EPYC).", "PBEsol single point of a bulk crystal, in VASP (4 atoms): 25 s on 16 vCPUs (AMD EPYC).", "RPBE bands of a wire, in VASP (12 atoms): 181 s on 32 vCPUs (AMD EPYC).", "RPBE single point of a bulk crystal, in VASP (4 atoms): 29 s on 16 vCPUs (Intel Xeon).", "r²SCAN relaxation and then bands of a wire, in VASP (12 atoms): 1,909 s on 32 vCPUs (AMD EPYC)."]}